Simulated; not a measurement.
{"property": "core-level binding energies and their shifts (XPS)", "surface": "bare C54-TiSi₂(001)", "species": "The face's own top atoms, with nothing added.", "structure_from": "r²SCAN+rVV10 in our DFT code relaxed it.", "series": ["Core levels of bare silicides and aluminides, changing the compound"], "slab": "The slab was cut from the bulk crystal, with 4 atomic layers. The lowest 2 are held at the bulk's places. Here its cell has 32 Ti and 64 Si in all, on 1.57 nm². This four-layer slab takes a slight (2×1) distortion, which is calculated and not a measured one. The clean face is metastable, as a rearranged form of a slab of 96 atoms lies about 1.1 eV lower in r²SCAN+rVV10.", "definition": "A binding energy is the energy that takes one electron out of that atom's core shell, with the other electrons relaxed and the nuclei held, as in the main line of an X-ray photoelectron spectrum (XPS). It counts from the Fermi level. For a shift from a gas, the clean face's work function is added. A shift is this line less the other, so that a positive one is a higher binding energy. Its initial-state part is the change in the depth of the shell's Kohn–Sham level without a hole, and its final-state part is the rest, which is negative where the hole is better screened. Satellites, multiplets and vibrations are left out.", "method": "Plane-wave PAW DFT in VASP 6.6.1, in r²SCAN, RPBE and PBEsol, all on that one structure, with a cutoff of 450 eV, real-space projectors, Gaussian smearing of 0.15 eV, a Γ-centred 3×3 mesh, and the Coulomb kernel cut off across the vacuum. The PAW files are Ti_sv and Si_GW. Each energy is the difference of two self-consistent total energies, with and without the hole (ΔSCF). The hole is spherical and has no spin, and the rest of the core is frozen. The runs have no spin. The electron goes to the Fermi level. Our own classical correction, for a charge and its mirror image with the calculated dipole, takes out the repulsion of the hole's periodic images. Charges are Bader's, from critic2, and count the hole's own. They're only a rough guide to a shift, since a hole makes its atom's basin swell, and the border between two atoms of one element moves easily. A bond here is a distance within about 0.4 Å of the sum of two covalent radii.", "scale": "The calculation gives only differences, so each functional is made to match one measured line of each element, which no shift depends on: Si 2p3/2 at 107.1 eV in SiH4 gas (our estimate from the 107.3 eV that Ozaki et al., 2016 give for Si 2p, which we take for the doublet's centre); Ti 2p3/2 at 453.8 eV from the Fermi level in titanium (as given by the X-Ray Data Booklet).", "known_errors": "Our lab check was on faces of metals, clean and with atoms or small molecules. r²SCAN missed 19 measured shifts of the substrate's own top atoms by 0.07 eV on average, or 20% of their mean size (RPBE by 0.06 eV and PBEsol by 0.06 eV), and by 0.1 at most, and had the right sign in 15 of the 15 of 0.2 eV or more. It missed 34 binding energies by 0.20 eV on average, or 0.05% (RPBE by 0.26 eV and PBEsol by 0.27 eV), and by 0.7 at most. In a change of those from one species or surface to another it missed by 0.29 eV, or 23% of the changes' mean size. That met our own marks. It had no case like this one, with such a species on this sort of substrate, so these values' errors may be larger. The scale of Ti is set in a metallic crystal, and carries over to other materials less well. On such scales r²SCAN's binding energies of gases were off from measurements by -0.1 to +0.1 eV for Sn, -1.2 to -0.3 eV for Ti, -1.1 to -0.3 eV for Cr, +0.3 to +0.4 eV for Fe and +0.2 to +0.9 eV for Co (at most 0.3%), and no other element was tested. A distance between such a line and another element's has that error too, and shifts between like compounds should be surer. On the molecules by which we chose the PAW files, r²SCAN's shifts differed on average from those of all-electron PySCF, whose whole core relaxes, by 0.18 eV for Si (7%; 6 molecules; 0.11 eV in the final-state part alone) and 0.09 eV for Ti (3%; 3 molecules; 0.10 eV in the final-state part alone). In tests on Al, Cu or Ru, a line moved by 0.02 eV on average and 0.07 at most with the holes twice as far apart, at the same coverage (6 holes, in PBEsol); by 0.01 eV on average and 0.02 at most with a finer k-mesh (6 holes, in PBEsol); by 0.04 eV on average and 0.14 at most with a cutoff of 600 eV and exact projectors (6 holes, in r²SCAN). At the top of a tall species the holes' distance moved one by 0.11 eV. No thicker slab of a metal was tested. A line also depends on its structure: bonds 0.02 Å shorter moved one molecule's Hf 4f by 0.22 eV.", "substrate": {"about": "Its own lines are of a hole in a supercell of 108 atoms of the bulk crystal, at the slab's calculated lattice. The scales' crystals have lattices of their own, so even a pure metal's line can differ a little from the one that sets its scale.", "binding_energy_eV": {"Ti 2p3/2": {"r²SCAN": 453.35, "RPBE": 453.39, "PBEsol": 453.36}, "Si 2p3/2": {"r²SCAN": 98.97, "RPBE": 99.08, "PBEsol": 99.16}}, "clean_face's_work_function_eV": {"r²SCAN": 3.76, "RPBE": 3.66, "PBEsol": 3.84}}, "lines": [{"line": "Si 2p3/2", "atom": "Si1", "which_is": "Si bonded to 2 Si and 4 Ti", "atoms_like_it_with_itself": 16, "bond_lengths_ang": {"Si": [2.43, 2.51], "Ti": [2.58, 2.61, 2.77, 2.86]}, "height_over_the_clean_face's_outermost_heavy_atom_ang": -0.1, "binding_energy_eV": {"r²SCAN": 99.04, "RPBE": 99.13, "PBEsol": 99.27}, "shifts": [{"from": "the substrate's own line", "eV": {"r²SCAN": 0.07, "RPBE": 0.05, "PBEsol": 0.11}, "initial-state_part_in_r²SCAN_eV": 0.28, "final-state_part_in_r²SCAN_eV": -0.21}], "in_r²SCAN": {"bader_charge_without_and_with_the_hole_e": [-0.65, -1.19], "range_of_the_like_atoms'_initial-state_shifts_from_this_one_eV": [0.0, 0.13], "correction_for_the_hole's_images_already_included_eV": 0.0}}, {"line": "Ti 2p3/2", "atom": "Ti2", "which_is": "Ti bonded to 8 Si", "atoms_like_it_with_itself": 8, "bond_lengths_ang": {"Si": "2.51 to 2.86"}, "height_over_the_clean_face's_outermost_heavy_atom_ang": -0.1, "binding_energy_eV": {"r²SCAN": 453.74, "RPBE": 453.75, "PBEsol": 453.72}, "shifts": [{"from": "the substrate's own line", "eV": {"r²SCAN": 0.38, "RPBE": 0.36, "PBEsol": 0.36}, "initial-state_part_in_r²SCAN_eV": 0.75, "final-state_part_in_r²SCAN_eV": -0.37}], "in_r²SCAN": {"bader_charge_without_and_with_the_hole_e": [1.21, 0.81], "correction_for_the_hole's_images_already_included_eV": 0.0}}, {"line": "Ti 2p3/2", "atom": "Ti3", "which_is": "Ti bonded to 10 Si", "atoms_like_it_with_itself": 4, "bond_lengths_ang": {"Si": "2.54 to 2.80"}, "height_over_the_clean_face's_outermost_heavy_atom_ang": -2.2, "binding_energy_eV": {"r²SCAN": 453.35, "RPBE": 453.4, "PBEsol": 453.37}, "shifts": [{"from": "the substrate's own line", "eV": {"r²SCAN": 0.0, "RPBE": 0.01, "PBEsol": 0.01}, "initial-state_part_in_r²SCAN_eV": 0.05, "final-state_part_in_r²SCAN_eV": -0.05}], "in_r²SCAN": {"bader_charge_without_and_with_the_hole_e": [1.21, 0.81], "correction_for_the_hole's_images_already_included_eV": 0.0}}, {"line": "Ti 2p3/2", "atom": "Ti4", "which_is": "Ti bonded to 10 Si", "atoms_like_it_with_itself": 4, "bond_lengths_ang": {"Si": "2.61 to 2.78"}, "height_over_the_clean_face's_outermost_heavy_atom_ang": -2.1, "binding_energy_eV": {"r²SCAN": 453.68, "RPBE": 453.7, "PBEsol": 453.67}, "shifts": [{"from": "the substrate's own line", "eV": {"r²SCAN": 0.33, "RPBE": 0.3, "PBEsol": 0.31}, "initial-state_part_in_r²SCAN_eV": 0.42, "final-state_part_in_r²SCAN_eV": -0.09}], "in_r²SCAN": {"bader_charge_without_and_with_the_hole_e": [1.24, 0.82], "correction_for_the_hole's_images_already_included_eV": 0.0}}, {"line": "Si 2p3/2", "atom": "Si5", "which_is": "Si bonded to 2 Si and 5 Ti", "atoms_like_it_with_itself": 16, "bond_lengths_ang": {"Si": [2.43, 2.51], "Ti": [2.55, 2.56, 2.72, 2.74, 2.78]}, "height_over_the_clean_face's_outermost_heavy_atom_ang": -2.2, "binding_energy_eV": {"r²SCAN": 99.11, "RPBE": 99.21, "PBEsol": 99.29}, "shifts": [{"from": "the substrate's own line", "eV": {"r²SCAN": 0.14, "RPBE": 0.13, "PBEsol": 0.13}, "initial-state_part_in_r²SCAN_eV": 0.15, "final-state_part_in_r²SCAN_eV": -0.01}], "in_r²SCAN": {"bader_charge_without_and_with_the_hole_e": [-0.59, -1.19], "correction_for_the_hole's_images_already_included_eV": 0.0}}], "agreement_of_the_functionals": {"shifts_whose_sign_they_agree_on": 3, "shifts_whose_sign_they_disagree_on": 0, "other_shifts_within_0.1_eV_of_zero_in_one_or_more": 2, "their_mean_span": "0.03 eV, or 14% of the shifts' mean size"}, "structure": {"about": "In Å, with z along the outward normal. The atoms with lines are numbered, and the slab's nearest atoms follow.", "cell_ang": [[12.547, 0.0, 0.0], [-1.763, 12.492, 0.0], [0.0, 0.0, 17.0]], "atoms": ["Si1 0.00 0.00 0.00", "Ti2 6.29 3.82 0.00", "Ti3 3.95 3.09 -2.15", "Ti4 8.44 4.65 -2.04", "Si5 2.16 1.04 -2.13", "Si 0.35 -1.11 -2.13", "Si 2.51 -0.07 0.00", "Si 3.02 2.05 -4.27", "Si 6.69 2.51 -2.10", "Si 4.88 4.12 -4.27", "Ti 1.26 -0.03 -4.27", "Si 4.38 1.91 0.07", "Si 3.53 4.27 0.07", "Si 5.74 5.14 -2.13", "Ti 1.62 2.35 0.00", "Ti 0.89 -2.43 0.00", "Si 5.39 6.25 0.00", "Ti -0.53 1.53 -2.04", "Si 8.97 3.12 0.00", "Si 7.91 6.18 0.00", "Si 9.37 5.68 -4.27", "Si 7.51 3.61 -4.27", "Si 4.79 0.54 -2.10", "Si 3.11 5.63 -2.10", "Si -1.86 -1.98 0.07", "Si 11.13 4.16 -2.13", "Si 10.19 6.79 -2.10", "Ti -2.68 0.70 0.00", "Ti 3.05 -1.60 -2.04"]}, "run_times": ["the ground state of a slab in VASP, in PBEsol and then RPBE and then r²SCAN (96 atoms): 2,372 s on 16 vCPUs (AMD EPYC).", "a core hole of a slab in VASP, in PBEsol and then RPBE and then r²SCAN, 5 runs (96 atoms): 1,649 to 3,755 s each on 16 vCPUs (AMD EPYC, Intel Xeon).", "the ground state of a crystal in VASP, in PBEsol and then RPBE and then r²SCAN (108 atoms): 3,329 s on 16 vCPUs (AMD EPYC).", "a core hole of a crystal in VASP, in PBEsol and then RPBE and then r²SCAN, 2 runs (108 atoms): 4,751 to 5,180 s each on 16 vCPUs (AMD EPYC)."]}